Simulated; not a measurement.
{"formula": "CrB4", "space_group": "Immm", "property": "shifts of the vibrations at Γ with pressure", "method": {"name": "harmonic modes at Γ, from force constants by perturbation theory in r²SCAN, in cells with 2% less and more volume, with the shape and atoms relaxed", "program": "The DFT code, with our own scripts for the modes and their slopes", "known_error": "In our only test on a metal, Sb, the slope was nearly twice the measured one, while in 14 insulators without moments, half of 62 measured slopes, all under 10 cm⁻¹ per GPa, were met within 0.4."}, "notes": ["A Grüneisen parameter is −d ln ν/d ln V, and a slope is that times the frequency over the bulk modulus, both at zero pressure and 0 K.", "In our tests, two codes' Grüneisen parameters differed by up to 0.15 for lines above 170 cm⁻¹, and mostly by up to 0.4 for those from 90 to 150, and none under 90 was compared.", "The k-points can move a metal's low modes far: in our tests a denser mesh raised one by half in one metal, and made a large imaginary one real in another.", "Wavevectors q are in the reciprocal axes of the conventional cell.", "The remaining notes are on the crystal's structure and ground state.", "A real form can lie above another if it is made at high pressure or temperature. DFT can also misrank two forms, as r²SCAN puts rutile above anatase, and hcp Co above bcc.", "r²SCAN puts the magnetic metals Cr, Fe and Co too low in energy beside many of their compounds, so one that has been made can seem unstable, most of all where that element is among its competing phases."], "caution": "Some of these results are doubtful; see the notes after them.", "values": {"highest_mode_slope_cm-1_per_GPa": 4.5, "highest_mode_gruneisen_parameter": 1.3, "least_gruneisen_parameter_of_modes_from_50_cm-1": 0.47, "modes": [{"frequency_cm-1": 380, "symmetry": "B2u", "allowed_in": "infrared", "gruneisen_parameter": 2.36, "slope_cm-1_per_GPa": 3.2, "kinetic_energy_and_motion": "B 55%, Cr 45%"}, {"frequency_cm-1": 394, "symmetry": "B3u", "allowed_in": "infrared", "gruneisen_parameter": 1.91, "slope_cm-1_per_GPa": 2.7, "kinetic_energy_and_motion": "B 55%, Cr 45%"}, {"frequency_cm-1": 480, "symmetry": "Au", "allowed_in": "neither Raman nor infrared", "gruneisen_parameter": 0.47, "slope_cm-1_per_GPa": 0.8, "kinetic_energy_and_motion": "B 100%"}, {"frequency_cm-1": 486, "symmetry": "B1u", "allowed_in": "infrared", "gruneisen_parameter": 1.18, "slope_cm-1_per_GPa": 2.1, "kinetic_energy_and_motion": "B 63%, Cr 37%"}, {"frequency_cm-1": 495, "symmetry": "B3g", "allowed_in": "Raman", "gruneisen_parameter": 1.27, "slope_cm-1_per_GPa": 2.2, "kinetic_energy_and_motion": "B 100%"}, {"frequency_cm-1": 635, "symmetry": "B1g", "allowed_in": "Raman", "gruneisen_parameter": 1.54, "slope_cm-1_per_GPa": 3.5, "kinetic_energy_and_motion": "B 100%; stretches B–B"}, {"frequency_cm-1": 679, "symmetry": "B1u", "allowed_in": "infrared", "gruneisen_parameter": 1.87, "slope_cm-1_per_GPa": 4.6, "kinetic_energy_and_motion": "B 91%; stretches B–B"}, {"frequency_cm-1": 699, "symmetry": "Ag", "allowed_in": "Raman", "gruneisen_parameter": 1.96, "slope_cm-1_per_GPa": 4.9, "kinetic_energy_and_motion": "B 100%; stretches B–B"}, {"frequency_cm-1": 716, "symmetry": "B2g", "allowed_in": "Raman", "gruneisen_parameter": 1.26, "slope_cm-1_per_GPa": 3.2, "kinetic_energy_and_motion": "B 100%; stretches B–B"}, {"frequency_cm-1": 721, "symmetry": "B3g", "allowed_in": "Raman", "gruneisen_parameter": 0.92, "slope_cm-1_per_GPa": 2.4, "kinetic_energy_and_motion": "B 100%"}, {"frequency_cm-1": 859, "symmetry": "B2u", "allowed_in": "infrared", "gruneisen_parameter": 1.27, "slope_cm-1_per_GPa": 3.9, "kinetic_energy_and_motion": "B 99%; stretches B–B"}, {"frequency_cm-1": 957, "symmetry": "Ag", "allowed_in": "Raman", "gruneisen_parameter": 1.3, "slope_cm-1_per_GPa": 4.5, "kinetic_energy_and_motion": "B 100%; stretches B–B"}], "bulk_modulus_GPa": 279, "percent_change_of_axes_for_1_percent_of_volume": {"a": 0.43, "b": 0.35, "c": 0.22}}, "measured": ["Measured on CrB4 (Pnnm): bulk modulus 232 GPa.", "Measured on CrB4 (Pnnm): bulk modulus 230 GPa (powder, high-pressure X-ray diffraction)."], "structure": {"cell": {"a": 2.85, "b": 4.731, "c": 5.46}, "sites": [["Cr", "2a", 0, 0, 0], ["B", "8l", 0, 0.1961, 0.3422]], "relaxed_in": "r²SCAN", "starting_structure": "a calculated one from the Materials Project"}, "ground_state": {"method": "r²SCAN", "program": "dft", "energy_above_hull_meV_per_atom": 9, "magnetic_order": "none"}, "notes_on_the_results": {"notes": ["If it's really a metal, free electrons largely hide the infrared lines.", "Its harmonic spectrum, by frozen waves, has a mode of 158i cm⁻¹ at the zone-boundary point q = (0, 0, 1), so the crystal may distort at 0 K, and all of this is for the undistorted structure.", "The remaining notes are on the crystal's structure and ground state.", "The crystal lies 9 meV per atom above another structure of this formula, one from the Materials Project in space group Pnnm."]}, "run_times": {"this_property": ["r²SCAN relaxation in a fixed cell, 6 runs (5 atoms, 2,592 k-points): from 8 s (3 steps) to 11 s (4 steps) on 16 vCPUs (AMD EPYC), summing to 56 s.", "r²SCAN DFPT Γ-point phonons with their ground state, 3 runs (5 atoms, 2,592 k-points): 88 to 93 s each on 16 vCPUs (AMD EPYC), summing to 4.5 min.", "Together these used 87 vCPU-minutes."]}}